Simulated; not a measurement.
{"formula": "AuBe12", "space_group": "I4/mmm", "property": "relaxed structure and formation energy", "method": {"name": "r²SCAN", "program": "dft", "known_error": "On alloys and other crystals with few anions or none in our tests, it missed measured formation enthalpies by 0.05 eV per atom and volumes by 1.5% on average. Its competing phases and elements may have used any of our builds. Put on one zero, their energies agreed within 0.13 meV per atom in nine of ten, but about one magnetic run in fifty ended in another state."}, "notes": ["A learned potential took the relaxation's first steps, and DFT finished it. No distortion of lower symmetry was looked for, except any that an order of spins or orbitals brings, so the crystal may be unstable against one.", "The values with spin–orbit coupling rest on a further run, with no atom moved. All the others leave it out.", "The hull is built from a list of measured and predicted phases of these elements, in the same method. Most of those were relaxed by a learned potential and then loosely by DFT, which in a few left the potential's cell as it was.", "In our tests the cohesive energies of 22 transition metals missed by 0.4 eV per atom on average, and a compound carries its elements' errors in proportion.", "The states at the Fermi level are averaged over about 0.1 eV.", "A label such as Be1 counts that element's sites, in the structure's order.", "The formation energy is relative to fcc Au and hcp Be.", "Our list of phases has no other structure of this formula, so none was compared."], "caution": "Some of these results are doubtful; see the notes after them.", "values": {"formation_energy_eV_per_atom": 0.086, "energy_above_hull_meV_per_atom": 128, "cohesive_energy_eV_per_atom": 3.68, "band_gap_eV": 0.0, "states_at_fermi_level_per_eV_per_atom": 0.23, "unenhanced_sommerfeld_coefficient_mJ_per_K2_per_mol_of_atoms": 0.54, "density_g_per_cm3": 4.44, "volume_Å3_per_atom": 8.78, "magnetic_order": "none", "formation_energy_with_spin_orbit_eV_per_atom": 0.08, "band_gap_with_spin_orbit_eV": 0.0, "states_at_fermi_level_with_spin_orbit_per_eV_per_atom": 0.23, "dimensions_of_bonding": 3, "is_polar": false, "nearest_neighbours_Å": {"Be–Be": 2.12, "Au–Be": 2.58}, "neighbours": {"Au": "20 Be (4 at 2.58, 8 at 2.73 and 8 at 2.80 Å)", "Be1": "10 Be (4 at 2.12, 2 at 2.13 and 4 at 2.25 Å) and 2 Au at 2.80 Å [icosahedron]", "Be2": "13 Be (9 at 2.17 to 2.30 and 4 at 2.62 Å) and 1 Au at 2.58 Å", "Be3": "10 Be at 2.12 to 2.42 Å and 2 Au at 2.73 Å [distorted icosahedron]"}, "lowest_mixture_of_other_formulas": [{"formula": "Be", "share_of_atoms": 0.538}, {"formula": "AuBe5", "space_group": "F-43m", "share_of_atoms": 0.462, "formation_energy_eV_per_atom": -0.091, "structure_is_from": "the Materials Project"}], "energy_above_that_mixture_meV_per_atom": 128}, "structure": {"cell": {"a": 7.322, "c": 4.26}, "sites": [["Au", "2a", 0, 0, 0], ["Be", "8f", 0.25, 0.25, 0.25], ["Be", "8i", 0.352, 0, 0], ["Be", "8j", 0.2661, 0.5, 0]], "relaxed_in": "r²SCAN", "before_relaxation": {"source": "a calculated one from the Materials Project", "space_group": "I4/mmm", "cell": {"a": 7.322, "c": 4.285}, "sites": [["Au", "2a", 0, 0, 0], ["Be", "8f", 0.25, 0.25, 0.25], ["Be", "8i", 0.3512, 0, 0], ["Be", "8j", 0.2646, 0.5, 0]]}}, "notes_on_the_results": {"notes": ["In a separate calculation of its elastic constants at 0 K, a strain lowered the structure's energy, so it came out mechanically unstable. These values are for it undistorted.", "The relaxed crystal is itself among the listed phases, one from the Materials Project, and the Materials Project or the COD lists a sample in its space group.", "No moments survive from a start with parallel spins."]}, "run_times": {"relaxation_and_ground_state": ["r²SCAN single point, 4 runs (13 atoms): from 6 s (320 k-points, light settings) to 12 s (768 k-points) on 4 vCPUs (AMD EPYC), summing to 34 s.", "r²SCAN relaxation, 2 runs (13 atoms): 6 s (320 k-points, 5 steps) and 10 s (768 k-points, 4 steps) on 16 vCPUs (AMD EPYC).", "r²SCAN single point with band energies (13 atoms, 384 k-points, bands at 195 k-points): 6 s on 16 vCPUs (AMD EPYC).", "r²SCAN single point with density of states (13 atoms, 192 k-points, 1,536-point k-mesh for the density of states): 11 s on 4 vCPUs (AMD EPYC).", "r²SCAN+SOC single point with density of states (13 atoms, 192 k-points, 1,536-point k-mesh for the density of states): 12 s on 16 vCPUs (AMD EPYC).", "Together these used 12 vCPU-minutes."]}}